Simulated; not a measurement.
{"formula": "LaAsO3", "space_group": "P2_1/c", "property": "lattice thermal conductivity", "of": {"temperature_K": 300}, "method": {"name": "the phonons' Boltzmann equation with three-phonon, four-phonon and isotope scattering, and wave-like tunnelling between branches, on forces from r²SCAN", "program": "The DFT code, phono3py 4.13 and FourPhonon 1.3, with our own scripts for the force constants", "known_error": "In our test of r²SCAN near 300 K on 44 crystals that are bonded in three dimensions, it lay typically 13% above single crystals' measured values and 50% above polycrystals', and one in ten was off by a factor of 2."}, "notes": ["The crystal is taken as perfectly ordered, and any mixing of its elements on one kind of site, as in a solid solution, would usually lower the conductivity, and greatly if their masses differ widely.", "The conductivity is a mean over directions, for the perfect lattice as it is at 0 K, whether or not that survives to this temperature.", "The force constants were fitted to the forces in 70 randomly displaced supercells, with Born charges found by perturbation theory with r²SCAN.", "The strongest bonds set the cubic forces' share, which says little of a loosely held atom.", "The carriers' medians are weighted by the heat that each mode carries, and that of the free path needn't be the product of the other two. These medians follow whichever modes still carry the heat, so more scattering can raise them.", "The carriers' speed along a direction is only its part that way, and the figures that name no direction are of the mean.", "Branches are counted from the lowest at each wavevector.", "The phonons' mesh has 441 wavevectors, and a listed mode's share of the heat is that of all its equivalent wavevectors together. The modes nearest Γ also stand for the longer waves that the mesh misses, so their shares, and those of the lowest frequencies, depend on the mesh.", "Tunnelling between branches is in the conductivity, and is left out of the shares of the heat and of the medians.", "An element's sites are numbered in the order in which the structure lists them.", "Wavevectors q are in the reciprocal axes of the conventional cell.", "The remaining notes are on the crystal's structure and ground state.", "The gap in r²SCAN is typically 20 to 30% too narrow, by our tests."], "structure": {"cell": {"a": 6.48, "b": 7.035, "c": 8.512, "beta": 128.62}, "sites": [["La", "4e", 0.1473, 0.1443, 0.3708], ["As", "4e", 0.3687, 0.6701, 0.6146], ["O", "4e", 0.086, 0.6762, 0.9774], ["O", "4e", 0.2104, 0.0192, 0.9439], ["O", "4e", 0.3728, 0.6039, 0.816]], "relaxed_in": "r²SCAN", "starting_structure": "a calculated one from the Alexandria database"}, "values": {"conductivity_W_per_m_K": 3.7, "conductivity_by_axis_W_per_m_K": {"a": 2.5, "b": 4.0, "c": 4.4}, "principal_conductivities_W_per_m_K": [2.3, 4.0, 4.7], "isotopically_pure_conductivity_W_per_m_K": 3.7, "conductivity_in_100_nm_grains_W_per_m_K": 2.6, "conductivity_by_axis_within_one_100_nm_grain_W_per_m_K": {"a": 1.8, "b": 2.9, "c": 2.9}, "frequency_below_which_heat_is_carried_in_100_nm_grains_cm-1": {"50%": 60, "90%": 199}, "percent_of_heat_by_the_lowest_three_branches_in_100_nm_grains": 64, "lattice_thermal_diffusivity_mm2_per_s": 1.7, "isochoric_heat_capacity_MJ_per_m3_K": 2.2, "heat_carriers": {"median_free_path_nm": 33, "median_speed_km_per_s": 2.6, "median_lifetime_ps": 12, "percent_of_heat_capacity_that_carries_half_the_heat": 0.76}, "heat_carriers_along_the_best_direction": {"median_speed_km_per_s": 2.3, "median_lifetime_ps": 13, "percent_of_heat_capacity_that_carries_half_the_heat": 0.37}, "heat_carriers_along_the_worst_direction": {"median_speed_km_per_s": 1.7, "median_lifetime_ps": 9.7, "percent_of_heat_capacity_that_carries_half_the_heat": 0.55}, "frequency_below_which_heat_is_carried_cm-1": {"50%": 48, "90%": 148}, "percent_of_heat_by_frequency_cm-1": {"0 to 50": 53, "50 to 100": 29, "100 to 150": 7, "150 to 200": 3, "200 to 250": 2, "250 to 300": 1, "over 300": 4}, "percent_of_heat_by_branch": {"1": 26, "2": 25, "3": 24, "4": 5, "5": 2, "6": 1, "7 to 60": 18}, "modes_that_carry_the_most_heat": [{"branch": 1, "at": "q = (1/9, 0, −1/7)", "equivalent_wavevectors": 2, "frequency_cm-1": 15, "speed_km_per_s": 3.1, "lifetime_ps": 130, "percent_of_heat": 3.7}, {"branch": 3, "at": "q = (0, 0, 1/7)", "equivalent_wavevectors": 2, "frequency_cm-1": 38, "speed_km_per_s": 5.2, "lifetime_ps": 28, "percent_of_heat": 2.5}, {"branch": 3, "at": "q = (0, 1/7, 0)", "equivalent_wavevectors": 2, "frequency_cm-1": 40, "speed_km_per_s": 5.7, "lifetime_ps": 21, "percent_of_heat": 2.4}, {"branch": 3, "at": "q = (1/9, 1/7, 0)", "equivalent_wavevectors": 4, "frequency_cm-1": 44, "speed_km_per_s": 4.9, "lifetime_ps": 15, "percent_of_heat": 2.1}, {"branch": 3, "at": "q = (0, 1/7, 1/7)", "equivalent_wavevectors": 4, "frequency_cm-1": 51, "speed_km_per_s": 5.0, "lifetime_ps": 14, "percent_of_heat": 2.0}, {"branch": 2, "at": "q = (0, 0, 1/7)", "equivalent_wavevectors": 2, "frequency_cm-1": 19, "speed_km_per_s": 2.7, "lifetime_ps": 79, "percent_of_heat": 1.9}, {"branch": 3, "at": "q = (1/9, 0, −1/7)", "equivalent_wavevectors": 2, "frequency_cm-1": 30, "speed_km_per_s": 4.7, "lifetime_ps": 29, "percent_of_heat": 1.9}, {"branch": 2, "at": "q = (0, 1/7, 0)", "equivalent_wavevectors": 2, "frequency_cm-1": 20, "speed_km_per_s": 3.0, "lifetime_ps": 61, "percent_of_heat": 1.9}], "heat_capacity_weighted_anharmonic_linewidth_percent_of_frequency": 2.0, "cubic_forces_at_classical_thermal_displacements_percent_of_harmonic": 15, "four_phonon_percent_of_heat_carrying_phonons_scattering": 7, "tunnelling_percent_of_conductivity": 7}, "ground_state": {"method": "r²SCAN", "program": "dft", "energy_above_hull_meV_per_atom": 0, "magnetic_order": "none"}, "notes_on_the_results": {"notes": ["The direction of the lowest principal value lies 16° from a.", "The conductivity would be 7% higher without four-phonon scattering, and unchanged in the relaxation-time approximation.", "Our own correction for the longest sound waves, which phono3py's mesh samples poorly, gives 14% of the conductivity.", "The grains' walls are taken to scatter every phonon. The conductivity in grains includes 0.28 W/(m K) of tunnelling, which was calculated again with the walls' scattering added to the modes' widths. The values by axis within one grain include tunnelling.", "Tunnelling isn't calculated again for the mean values without four-phonon scattering and with one isotope of each element, but is held at 0.27 W/(m K).", "By the fitted force constants, the lowest optical mode at Γ is 76 cm⁻¹, moving the atoms mostly along a, with 83% of its kinetic energy on La and 15% on O (11% on O3); and the lowest mode of the waves that double the cell, at q = (1/2, 0, 1/2), is 47 cm⁻¹, with 62% of its kinetic energy on La, 21% on As and 17% on O. A mode can be low because its atoms are heavy, so these shares needn't show which atom is held most loosely.", "A separate calculation of its harmonic spectrum, by frozen waves, found no imaginary mode at its own wavevectors."]}, "run_times": {"this_property": ["Drawing of randomly displaced supercells: 1 s on 4 vCPUs (AMD EPYC).", "r²SCAN single point, 62 runs: from 8 s (100 atoms, 2 k-points) to 31 s (100 atoms, 4 k-points) on 16 vCPUs, summing to 18 min.", "r²SCAN single point, 12 runs: from 14 s to 32 s (both of those: 60 atoms, 4 k-points) on 4 vCPUs (Intel Xeon), summing to 4.5 min.", "r²SCAN DFPT permittivity and Born charges with their ground state (20 atoms, 36 k-points, further k-points of its own for the field's response): 47 s on 16 vCPUs (Intel Xeon).", "phono3py and FourPhonon, phonon Boltzmann transport with three-phonon scattering and randomly sampled four-phonon processes, after a fit of force constants to given forces (20 atoms, 441 three-phonon q-points): 7.0 min on 16 vCPUs (Intel Xeon).", "Together these used 7.1 vCPU-hours."]}}